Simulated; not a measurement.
{"formula": "Cs2K2PuO6", "space_group": "C2/m", "property": "Bader charges", "method": {"name": "r²SCAN, with Bader's analysis of the density", "program": "our DFT code", "known_error": "In our tests on over 100 crystals, our DFT code's and VASP's mean charges of an element differed by 0.01 e in the median, and by about 0.3 e at most, in perchlorates, where our DFT code's match a calculation with all the electrons."}, "notes": ["A Bader charge is not an oxidation state: in a salt it's usually smaller, and in an alloy it also counts how the atoms share the space.", "Our own script averages the atoms' charges, and gives any maximum of the density on a bond between two like atoms of a non-metal or metalloid to those atoms.", "The values leave out spin–orbit coupling.", "The remaining notes are on the crystal's structure and ground state.", "The ground state's two gaps alone don't show whether spin–orbit coupling has inverted the bands.", "Where empty 5f levels set the gap, that in r²SCAN can be far narrower than a hybrid functional's, and we haven't tested it against measurement.", "With spin–orbit coupling a gap in r²SCAN is usually too narrow, unless the bands are inverted, so it needn't be nearer the real one than the gap without."], "values": {"mean_charges_e": {"Cs": 0.86, "K": 0.85, "Pu": 2.78, "O": -1.03}, "mean_basin_volumes_Å3": {"Cs": 34.9, "K": 19.7, "Pu": 12.6, "O": 17.2}}, "structure": {"cell": {"a": 6.785, "b": 10.812, "c": 6.997, "beta": 110.19}, "sites": [["Cs", "4g", 0, 0.1847, 0], ["K", "4h", 0, 0.3438, 0.5], ["Pu", "2c", 0, 0, 0.5], ["O", "4i", 0.1754, 0, 0.3242], ["O", "8j", 0.1784, 0.13, 0.6694]], "relaxed_in": "r²SCAN", "starting_structure": "a calculated one from the Alexandria database"}, "ground_state": {"method": "r²SCAN", "program": "our DFT code", "energy_above_hull_meV_per_atom": 105, "magnetic_order": "none"}, "notes_on_the_results": {"notes": ["The basins leave out 7% of the cell, where the density is under 0.001 electrons per bohr³."]}, "run_times": {"this_property": ["Our DFT code, r²SCAN single point with Bader charges (11 atoms, 180 k-points): 31 s on 4 vCPUs (Intel Xeon)."]}}